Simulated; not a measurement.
{"subject": "Diffusion of Zn along the Σ7 (0001) twist boundary of Ru (hcp)", "series": ["Solutes and the host's own atoms diffusing along the Σ7 (0001) twist boundary of Ru (hcp), in which the moving element changes", "Diffusion of Zn along grain boundaries of Ru (hcp), in which the boundary changes", "Diffusion of Zn along the Σ7 (0001) twist boundary of metals, in which the host changes"], "method": "Plane-wave PAW r²SCAN, at a cutoff of 450 eV, with no spin–orbit coupling, zero-point energy, tunnelling or entropy. The periodic cell has 252 sites and one defect, 12.4 Å from its images. Its size is fixed, as are the atoms at its second boundary, 12.9 Å away. The perfect crystal's cell has 96 sites, and meshes that are about as dense. A learned potential proposed the defect's forms and the hops between them, some of several atoms at once, within about 4.5 Å of the boundary. An optimiser of ours then relaxed on r²SCAN's forces the forms that might be lowest, and the forms and saddles of the lowest routes, aiming at 0.03 eV/Å, on 4 k-points and with a Gaussian smearing of 0.25 eV. Those runs had no spin. It passed by those of the host's hops that the potential, corrected by the case's DFT results, put about 0.3 eV or more under their route's top. Hops in which atoms pass from site to site in a ring round the cell were left out. Each relaxed hop was traced from end to end, in steps that move no atom by more than about 1 Å, so a short one may have no points but its ends and its top. No frequencies were calculated. Each energy is a single point on 20 k-points, with a search for lower electronic states, extrapolated from a smearing of 0.15 eV. There the program solves a few k-points and interpolates to the rest, and the search's trials take a coarser mesh. The other methods are such single points on r²SCAN's deciding structures, on 20 k-points, scaled to their own volume of Ru: PBEsol (360 eV, lengths × 0.9954) and RPBE (360 eV, lengths × 1.0116). Lengths, charges and moments are r²SCAN's. A route is a chain of hops that carries Zn on without end, at least partly along the named direction, and its migration barrier is its highest point over that defect's lowest form. A guest and its vacancy or extra atom travel together, within about half the cell's width, so routes on which they part are left out. Each activation energy counts from the lowest state in its own cell, so where the boundary binds the mover it can have a higher one than the crystal and still carry more. An activation energy adds the cost of forming that defect from the lowest state of Zn in the same cell, with the host's atoms taken from or given to the perfect crystal.", "known_errors": "In random cases without a gap, a second search, twice as hard and on another potential, changed the easiest direction's value by 0.03 eV on average (2% of the mean value), and by over 0.1 eV in 4 of 32, and the other direction's by 0.02 eV on average (1% of the mean value), and by over 0.1 eV in 3 of 32. In tests, mostly of metals' grain boundaries, a new search in a cell of about twice the area changed the easiest direction's value by 0.15 eV on average (8% of the mean value), and by over 0.1 eV in 7 of 12, and the other direction's by 0.13 eV on average (6% of the mean value), and by over 0.1 eV in 3 of 11. One ordered boundary or interface at 0 K isn't a real one, which is more disordered and has many routes.", "lab_check": "This sort missed its lab check, of activation energies in metals. Differences between guests in one metal were off by 0.41 eV, or 148% of their measured size. Differences between metals' self-diffusion were off by 0.50 eV, or 54% of their measured size. Most guests' measurements are of the triple product, which includes segregation, and were compared with the route's top over the guest in the perfect crystal. The median of three of our higher-energy boundaries stood for a polycrystal. Each was taken in its easiest direction, though a real polycrystal needs the harder ones too.", "clean_boundary": {"method": "r²SCAN", "crystal": "hcp", "sigma": 7, "disorientation_deg": 21.79, "energy_J_m2": 1.159, "excess_volume_A": 0.14, "work_of_separation_J_m2": 4.52, "roomiest_hole_radius_A": 1.98, "roomiest_hole_radius_in_the_bulk_A": 1.89, "repeat_in_coincidence_cells": 1, "found_by": "A search of 5,149 trials on interatomic potentials, ranked by the learned PET-MAD, varied the grains' slide, the boundary's number of atoms and its repeat, at the crystal's composition. r²SCAN relaxed the lowest candidates, and this is the lowest of those that ended soundly, or the simplest that ties with it. Another form lies within 3% of its energy."}, "in_the_perfect_crystal": [{"defect": "Zn on a site", "searched": {"PET-MAD": {"starts": 5, "forms": 1}, "r²SCAN": {"forms": 1}}, "forms": [{"form": "A", "Zn": {"neighbours_A": {"Ru": [2.67, 2.67, 2.67, 2.67, 2.67, 2.67, 2.72, 2.72, 2.72, 2.72, 2.72, 2.73]}, "next_atom_beyond_those_A": 3.78, "Voronoi_volume_A3": 13.8, "from_the_nearest_Ru_site_A": 0.0, "Bader_charge_e": 0.32}, "over_the_lowest_form_eV": {"r²SCAN": 0.0}}], "lowest_form_over_the_lowest_state_of_Zn_here_eV": {"r²SCAN": 0.0, "PBEsol": 0.0, "RPBE": 0.0}}, {"defect": "Zn in place of Ru, with one Ru vacancy", "searched": {"PET-MAD": {"starts": 40, "forms": 10, "paths": 32}, "r²SCAN": {"forms": 8, "paths": 2, "further_tops_looked_at": 4}}, "forms": [{"form": "A", "Zn": {"neighbours_A": {"Ru": [2.63, 2.63, 2.67, 2.67, 2.69, 2.71, 2.71, 2.71, 2.71, 2.75, 2.75]}, "next_atom_beyond_those_A": 3.73, "Voronoi_volume_A3": 15.0, "from_the_nearest_Ru_site_A": 0.06, "Bader_charge_e": 0.3}, "emptiest_Ru_site_before_it_was_emptied": {"neighbours_A": {"Ru": [2.64, 2.64, 2.64, 2.64, 2.64, 2.64, 2.7, 2.7, 2.7, 2.7, 2.7, 2.7]}, "next_atom_beyond_those_A": 3.78, "Voronoi_volume_A3": 13.5}, "nearest_atom_to_that_site_now_A": 2.58, "Zn_to_that_A": 2.58, "over_the_lowest_form_eV": {"r²SCAN": 0.0}}, {"form": "B", "Zn": {"neighbours_A": {"Ru": [2.65, 2.65, 2.65, 2.65, 2.68, 2.68, 2.69, 2.71, 2.74, 2.75, 2.8]}, "next_atom_beyond_those_A": 3.72, "Voronoi_volume_A3": 15.0, "from_the_nearest_Ru_site_A": 0.05, "Bader_charge_e": 0.29}, "emptiest_Ru_site_before_it_was_emptied": {"neighbours_A": {"Ru": [2.64, 2.64, 2.64, 2.64, 2.64, 2.64, 2.7, 2.7, 2.7, 2.7, 2.7, 2.7]}, "next_atom_beyond_those_A": 3.78, "Voronoi_volume_A3": 13.5}, "nearest_atom_to_that_site_now_A": 2.61, "Zn_to_that_A": 2.65, "over_the_lowest_form_eV": {"r²SCAN": 0.06}}], "lowest_form_over_the_lowest_state_of_Zn_here_eV": {"r²SCAN": 2.55, "PBEsol": 2.76, "RPBE": 2.38}, "main_hops": [{"hop": 1, "between_forms": ["A", "A"], "atoms_that_move_A": [["Zn", 2.51]], "Zn_at_the_top": {"neighbours_A": {"Ru": [2.44, 2.44, 2.44, 2.44]}, "next_atom_beyond_those_A": 2.98, "Voronoi_volume_A3": 17.3, "Bader_charge_e": 0.37}, "top_over_its_two_ends_eV": {"r²SCAN": [0.93, 0.93]}, "top_over_the_lowest_form_eV": {"r²SCAN": 0.93}}, {"hop": 2, "between_forms": ["A", "B"], "atoms_that_move_A": [["Ru", 2.63]], "Ru_at_the_top": {"neighbours_A": {"Ru": [2.43, 2.43, 2.46], "Zn": [2.5]}, "next_atom_beyond_those_A": 2.95, "Voronoi_volume_A3": 17.3, "Bader_charge_e": 0.01}, "top_over_its_two_ends_eV": {"r²SCAN": [2.16, 2.1]}, "top_over_the_lowest_form_eV": {"r²SCAN": 2.16}}], "lowest_route_in_any_direction": {"hops_in_a_repeat": 6, "repeat_A": 4.26, "highest_hop": 2, "migration_barrier_eV": {"r²SCAN": 2.16, "PBEsol": 2.23, "RPBE": 2.02}}}, {"defect": "Zn as an interstitial, or on a site beside an interstitial Ru atom", "not_calculated": "The learned potential put this defect's forms, and any routes that it found, over 1 eV above another's."}], "at_the_boundary": [{"defect": "Zn on a site", "searched": {"PET-MAD": {"starts": 22, "forms": 6}, "r²SCAN": {"forms": 3}}, "forms": [{"form": "A", "Zn": {"height_A": 1.09, "neighbours_A": {"Ru": [2.59, 2.68, 2.69, 2.69, 2.69, 2.7, 2.71, 2.71, 2.77, 2.79, 2.8, 3.04]}, "next_atom_beyond_those_A": 3.43, "Voronoi_volume_A3": 14.4, "from_the_nearest_Ru_site_A": 0.08, "Bader_charge_e": 0.3}, "over_the_lowest_form_eV": {"r²SCAN": 0.0}}], "lowest_form_over_the_lowest_state_of_Zn_here_eV": {"r²SCAN": 0.0, "PBEsol": 0.0, "RPBE": 0.0}}, {"defect": "Zn in place of Ru, with one Ru vacancy", "searched": {"PET-MAD": {"starts": 192, "forms": 167, "paths": 335}, "r²SCAN": {"forms": 11, "paths": 9, "further_tops_looked_at": 8}}, "forms": [{"form": "A", "Zn": {"height_A": 0.69, "neighbours_A": {"Ru": [2.76, 2.76, 2.77, 2.77, 2.77, 2.84, 2.89, 2.96, 2.97, 2.99, 3.03, 3.17]}, "next_atom_beyond_those_A": 3.52, "Voronoi_volume_A3": 18.2, "from_the_nearest_Ru_site_A": 0.51, "Bader_charge_e": 0.4}, "emptiest_Ru_site_before_it_was_emptied": {"height_A": 1.19, "neighbours_A": {"Ru": [2.48, 2.58, 2.58, 2.63, 2.63, 2.65, 2.73, 2.75, 2.75, 2.75]}, "next_atom_beyond_those_A": 3.11, "Voronoi_volume_A3": 14.1}, "nearest_atom_to_that_site_now_A": 1.97, "Zn_to_that_A": 1.97, "over_the_lowest_form_eV": {"r²SCAN": 0.0}}, {"form": "B", "Zn": {"height_A": 1.1, "neighbours_A": {"Ru": [2.56, 2.65, 2.65, 2.66, 2.66, 2.71, 2.71, 2.73, 2.84, 2.84, 3.01]}, "next_atom_beyond_those_A": 3.43, "Voronoi_volume_A3": 15.2, "from_the_nearest_Ru_site_A": 0.08, "Bader_charge_e": 0.27}, "emptiest_Ru_site_before_it_was_emptied": {"height_A": 1.19, "neighbours_A": {"Ru": [2.48, 2.58, 2.58, 2.63, 2.63, 2.65, 2.73, 2.75, 2.75, 2.75]}, "next_atom_beyond_those_A": 3.11, "Voronoi_volume_A3": 14.1}, "nearest_atom_to_that_site_now_A": 2.35, "Zn_to_that_A": 2.71, "over_the_lowest_form_eV": {"r²SCAN": 0.27}}, {"form": "C", "Zn": {"height_A": 1.08, "neighbours_A": {"Ru": [2.61, 2.68, 2.68, 2.68, 2.69, 2.69, 2.7, 2.72, 2.77, 2.79, 2.8, 3.03]}, "next_atom_beyond_those_A": 3.43, "Voronoi_volume_A3": 14.4, "from_the_nearest_Ru_site_A": 0.1, "Bader_charge_e": 0.3}, "emptiest_Ru_site_before_it_was_emptied": {"height_A": 1.19, "neighbours_A": {"Ru": [2.48, 2.58, 2.58, 2.63, 2.63, 2.65, 2.73, 2.75, 2.75, 2.75]}, "next_atom_beyond_those_A": 3.11, "Voronoi_volume_A3": 14.1}, "nearest_atom_to_that_site_now_A": 2.35, "Zn_to_that_A": 6.4, "over_the_lowest_form_eV": {"r²SCAN": 0.29}}, {"form": "D", "Zn": {"height_A": 1.11, "neighbours_A": {"Ru": [2.56, 2.66, 2.67, 2.68, 2.69, 2.7, 2.7, 2.73, 2.77, 2.79, 2.79, 3.03]}, "next_atom_beyond_those_A": 3.49, "Voronoi_volume_A3": 14.3, "from_the_nearest_Ru_site_A": 0.05, "Bader_charge_e": 0.3}, "emptiest_Ru_site_before_it_was_emptied": {"height_A": 1.19, "neighbours_A": {"Ru": [2.48, 2.58, 2.58, 2.63, 2.63, 2.65, 2.73, 2.75, 2.75, 2.75]}, "next_atom_beyond_those_A": 3.11, "Voronoi_volume_A3": 14.1}, "nearest_atom_to_that_site_now_A": 2.33, "Zn_to_that_A": 4.76, "over_the_lowest_form_eV": {"r²SCAN": 0.34}}, {"form": "E", "Zn": {"height_A": 1.18, "neighbours_A": {"Ru": [2.47, 2.59, 2.62, 2.66, 2.7, 2.71, 2.75, 2.75, 2.78]}, "next_atom_beyond_those_A": 3.16, "Voronoi_volume_A3": 15.6, "from_the_nearest_Ru_site_A": 0.07, "Bader_charge_e": 0.26}, "emptiest_Ru_site_before_it_was_emptied": {"height_A": 1.16, "neighbours_A": {"Ru": [2.6, 2.61, 2.62, 2.63, 2.65, 2.7, 2.7, 2.72, 2.73, 2.74, 2.75]}, "next_atom_beyond_those_A": 3.11, "Voronoi_volume_A3": 14.0}, "nearest_atom_to_that_site_now_A": 2.5, "Zn_to_that_A": 2.72, "over_the_lowest_form_eV": {"r²SCAN": 0.63}}], "lowest_form_over_the_lowest_state_of_Zn_here_eV": {"r²SCAN": 1.57, "PBEsol": 1.73, "RPBE": 1.39}, "main_hops": [{"hop": 1, "between_forms": ["B", "E"], "atoms_that_move_A": [["Zn", 2.67]], "Zn_at_the_top": {"height_A": 1.14, "neighbours_A": {"Ru": [2.44, 2.45, 2.46, 2.52, 2.72, 2.99]}, "next_atom_beyond_those_A": 3.09, "Voronoi_volume_A3": 17.4, "Bader_charge_e": 0.32}, "top_over_its_two_ends_eV": {"r²SCAN": [0.95, 0.59]}, "top_over_the_lowest_form_eV": {"r²SCAN": 1.22}}, {"hop": 2, "between_forms": ["B", "one that isn't listed"], "atoms_that_move_A": [["Ru", 2.8]], "Ru_at_the_top": {"height_A": 0.98, "neighbours_A": {"Ru": [2.41, 2.52, 2.54, 2.69, 2.87, 2.89, 3.06], "Zn": [2.48]}, "next_atom_beyond_those_A": 3.29, "Voronoi_volume_A3": 17.1, "Bader_charge_e": -0.03}, "top_over_the_lowest_form_eV": {"r²SCAN": 1.77}}, {"hop": 3, "between_forms": ["one that isn't listed", "E"], "atoms_that_move_A": [["Ru", 2.55]], "Ru_at_the_top": {"height_A": 1.02, "neighbours_A": {"Ru": [2.42, 2.49, 2.54, 2.72, 2.8, 2.92, 3.08], "Zn": [2.53]}, "next_atom_beyond_those_A": 3.39, "Voronoi_volume_A3": 17.1, "Bader_charge_e": -0.02}, "top_over_the_lowest_form_eV": {"r²SCAN": 1.78}}, {"hop": 4, "between_forms": ["D", "C"], "atoms_that_move_A": [["Ru", 2.77]], "Ru_at_the_top": {"height_A": 0.89, "neighbours_A": {"Ru": [2.38, 2.49, 2.51, 2.53, 2.54]}, "next_atom_beyond_those_A": 3.02, "Voronoi_volume_A3": 16.9, "Bader_charge_e": 0.03}, "top_over_its_two_ends_eV": {"r²SCAN": [1.46, 1.5]}, "top_over_the_lowest_form_eV": {"r²SCAN": 1.79}}], "lowest_route_along_[3-1-20]": {"hops_in_a_repeat": 14, "repeat_A": {"[3-1-20]": 6.2, "[-15-40]": 3.58}, "highest_hop": 4, "migration_barrier_eV": {"r²SCAN": 1.79, "PBEsol": 1.9, "RPBE": 1.76}}, "lowest_route_along_[-15-40]": {"hops_in_a_repeat": 14, "repeat_A": {"[3-1-20]": 6.2, "[-15-40]": 3.58}, "highest_hop": 4, "migration_barrier_eV": {"r²SCAN": 1.79, "PBEsol": 1.9, "RPBE": 1.76}}}, {"defect": "Zn as an interstitial, or on a site beside an interstitial Ru atom", "not_calculated": "The learned potential put this defect's forms, and any routes that it found, over 1 eV above another's."}], "result": {"in the perfect crystal": {"carried_in_r²SCAN_by": "Zn in place of Ru, with one Ru vacancy", "activation_energy_eV": {"r²SCAN": 4.71, "PBEsol": 4.98, "RPBE": 4.4}}, "along [3-1-20]": {"carried_in_r²SCAN_by": "Zn in place of Ru, with one Ru vacancy", "activation_energy_eV": {"r²SCAN": 3.36, "PBEsol": 3.63, "RPBE": 3.15}}, "along [-15-40]": {"carried_in_r²SCAN_by": "Zn in place of Ru, with one Ru vacancy", "activation_energy_eV": {"r²SCAN": 3.36, "PBEsol": 3.63, "RPBE": 3.15}}, "easiest_top_over_the_lowest_state_in_the_perfect_crystal_eV": {"r²SCAN": 2.7, "PBEsol": 2.98, "RPBE": 2.53}, "easiest_direction_less_the_perfect_crystal_eV": {"r²SCAN": -1.35, "PBEsol": -1.35, "RPBE": -1.25}, "with_the_segregation_energy_counted": {"about": "That difference plus the segregation energy is the change in the activation energy of the flux of Zn, while it's dilute and in equilibrium with the perfect crystal. A strongly bound one soon fills its sites, and then gains less.", "easiest_direction_less_the_perfect_crystal_eV": {"r²SCAN": -2.01, "PBEsol": -2.01, "RPBE": -1.87}, "agreement": "The methods agree on the sign. In r²SCAN, PBEsol and RPBE that flux has a lower activation energy along the boundary. They span 0.14 eV, or 7% of the largest."}, "log10_rates": {"about": "The common logarithm of (kT/h) exp(−E/kT), per second, with that activation energy as E. The prefactor is assumed, and entropies and correlation are left out, so it may be off by a few powers of ten.", "at_100_C": {"easiest direction": {"r²SCAN": -32.5, "PBEsol": -36.1, "RPBE": -29.7, "spread": 6.4}, "perfect crystal": {"r²SCAN": -50.7, "PBEsol": -54.4, "RPBE": -46.5, "spread": 7.9}}, "at_400_C": {"easiest direction": {"r²SCAN": -12.0, "PBEsol": -14.0, "RPBE": -10.4, "spread": 3.6}, "perfect crystal": {"r²SCAN": -22.1, "PBEsol": -24.1, "RPBE": -19.8, "spread": 4.3}}}}, "structures": {"of": "Zn in place of Ru, with one Ru vacancy, at the boundary, relaxed in r²SCAN", "cell_A": [[12.3917, 0.0, 0.0], [-6.1959, 10.7316, 0.0], [0.0, 0.0, 25.8435]], "boundary_at_z_A": 12.92, "symbols": "Ru Ru Ru Ru Ru Ru Ru Ru Ru Ru Ru Ru Ru Ru Ru Ru Ru Ru Ru Ru Ru Ru Ru Ru Ru Ru Ru Ru Ru Ru Ru Ru Ru Ru Ru Ru Ru Ru Ru Ru Ru Ru Ru Ru Ru Ru Ru Ru Ru Ru Ru Ru Ru Ru Ru Ru Ru Ru Ru Ru Ru Ru Ru Ru Ru Ru Ru Ru Ru Ru Ru Ru Ru Ru Ru Ru Ru Ru Ru Ru Ru Ru Ru Ru Ru Ru Ru Ru Ru Ru Ru Ru Ru Ru Ru Ru Ru Ru Ru Ru Ru Ru Ru Ru Ru Ru Ru Ru Ru Ru Ru Ru Ru Ru Ru Ru Ru Ru Ru Ru Ru Ru Ru Ru Ru Ru Ru Ru Ru Ru Ru Ru Ru Ru Ru Ru Ru Ru Ru Ru Ru Ru Ru Ru Ru Ru Ru Ru Ru Ru Ru Ru Ru Ru Ru Ru Ru Ru Ru Ru Ru Ru Ru Ru Ru Ru Ru Ru Ru Ru Ru Ru Ru Ru Ru Ru Ru Ru Ru Ru Ru Ru Ru Ru Ru Ru Ru Ru Ru Ru Ru Ru Ru Ru Ru Ru Ru Ru Ru Ru Ru Ru Ru Ru Ru Ru Ru Ru Ru Ru Ru Ru Ru Ru Ru Ru Ru Ru Ru Ru Ru Ru Ru Ru Ru Ru Ru Ru Ru Ru Ru Ru Ru Ru Ru Ru Ru Ru Ru Ru Ru Ru Ru Ru Ru Ru Ru Ru Ru Ru Zn", "lowest_form_A": [[2.06, 3.58, 1.09], [-0.6, 4.1, 1.16], [-2.34, 2.05, 1.16], [-3.25, 4.58, 1.16], [0.36, 1.55, 1.19], [1.16, 6.06, 1.19], [4.67, 3.12, 1.19], [-4.67, 3.12, 24.66], [-0.36, 1.55, 24.66], [-1.16, 6.06, 24.66], [2.34, 2.05, 24.69], [3.25, 4.58, 24.69], [0.6, 4.1, 24.69], [-2.06, 3.58, 24.75], [8.26, 7.15, 1.09], [5.6, 7.68, 1.16], [3.85, 5.62, 1.16], [2.94, 8.16, 1.16], [6.56, 5.12, 1.19], [7.35, 9.64, 1.19], [10.87, 6.7, 1.19], [1.52, 6.7, 24.66], [5.83, 5.12, 24.66], [5.04, 9.64, 24.66], [8.54, 5.62, 24.69], [9.45, 8.16, 24.69], [6.8, 7.68, 24.69], [4.13, 7.15, 24.75], [2.06, 10.73, 1.09], [-0.6, 11.26, 1.16], [-2.34, 9.2, 1.16], [-3.25, 11.74, 1.16], [0.36, 8.7, 1.19], [1.16, 13.22, 1.19], [4.67, 10.27, 1.19], [-4.67, 10.27, 24.66], [-0.36, 8.7, 24.66], [-1.16, 13.22, 24.66], [2.34, 9.2, 24.69], [3.25, 11.74, 24.69], [0.6, 11.26, 24.69], [-2.06, 10.73, 24.75], [-4.7, 4.07, 3.26], [-1.16, 1.04, 3.26], [-0.31, 5.62, 3.27], [3.24, 2.55, 3.26], [0.6, 3.08, 3.26], [2.38, 5.11, 3.26], [-2.06, 3.58, 3.3], [2.08, 3.58, 5.38], [-2.34, 2.05, 5.38], [-0.57, 4.09, 5.38], [-3.22, 4.6, 5.4], [0.32, 1.53, 5.39], [1.19, 6.12, 5.4], [4.74, 3.07, 5.39], [-0.28, 5.62, 7.55], [-1.15, 1.03, 7.53], [-4.68, 4.08, 7.54], [2.39, 5.11, 7.54], [0.61, 3.07, 7.55], [3.27, 2.56, 7.54], [-2.03, 3.58, 7.57], [2.09, 3.58, 9.63], [-3.19, 4.61, 9.68], [-0.54, 4.11, 9.68], [-2.32, 2.05, 9.67], [4.75, 3.08, 9.66], [1.19, 6.11, 9.67], [0.35, 1.54, 9.66], [-1.11, 1.08, 11.73], [-4.63, 4.03, 11.74], [0.66, 3.02, 11.81], [2.42, 5.11, 11.76], [3.3, 2.59, 11.76], [-2.07, 3.54, 11.86], [2.06, 3.54, 13.99], [-2.4, 5.11, 14.1], [-3.3, 2.59, 14.08], [-0.65, 3.04, 14.05], [4.64, 4.03, 14.1], [1.11, 1.07, 14.12], [-0.35, 1.54, 16.18], [-1.18, 6.1, 16.18], [-4.75, 3.08, 16.18], [3.19, 4.61, 16.16], [0.54, 4.12, 16.16], [2.32, 2.05, 16.18], [-2.09, 3.58, 16.22], [2.03, 3.58, 18.27], [-3.27, 2.56, 18.3], [-0.61, 3.07, 18.3], [-2.39, 5.11, 18.3], [1.15, 1.03, 18.31], [0.28, 5.62, 18.3], [4.68, 4.08, 18.3], [-1.19, 6.13, 20.45], [-0.32, 1.53, 20.45], [-4.74, 3.07, 20.45], [3.22, 4.6, 20.44], [0.57, 4.09, 20.46], [2.34, 2.05, 20.46], [-2.08, 3.58, 20.46], [2.06, 3.58, 22.54], [-3.24, 2.55, 22.58], [-0.6, 3.08, 22.59], [-2.38, 5.11, 22.59], [0.3, 5.62, 22.58], [1.16, 1.04, 22.59], [4.7, 4.07, 22.58], [1.49, 7.65, 3.26], [5.03, 4.62, 3.26], [5.89, 9.2, 3.26], [9.44, 6.13, 3.26], [6.8, 6.65, 3.26], [8.57, 8.68, 3.26], [4.14, 7.15, 3.3], [8.28, 7.15, 5.37], [3.85, 5.62, 5.38], [5.63, 7.66, 5.38], [2.97, 8.18, 5.38], [6.52, 5.11, 5.39], [7.39, 9.7, 5.39], [10.93, 6.65, 5.4], [5.92, 9.2, 7.53], [5.05, 4.61, 7.53], [1.51, 7.66, 7.53], [8.59, 8.68, 7.55], [6.82, 6.64, 7.54], [9.48, 6.14, 7.55], [4.16, 7.16, 7.56], [8.3, 7.15, 9.63], [3.0, 8.19, 9.66], [5.65, 7.65, 9.66], [3.88, 5.63, 9.65], [10.97, 6.64, 9.71], [7.4, 9.7, 9.67], [6.55, 5.11, 9.67], [5.88, 9.19, 11.73], [5.07, 4.68, 11.74], [1.58, 7.61, 11.75], [6.86, 6.62, 11.78], [8.57, 8.69, 11.76], [9.46, 6.15, 11.8], [4.15, 7.16, 11.82], [8.23, 7.16, 14.02], [3.82, 8.69, 14.08], [2.9, 6.15, 14.05], [5.52, 6.62, 14.07], [10.82, 7.58, 14.11], [6.51, 9.18, 14.12], [7.33, 4.68, 14.11], [5.85, 5.11, 16.18], [4.99, 9.7, 16.17], [1.41, 6.63, 16.13], [9.39, 8.18, 16.18], [6.74, 7.65, 16.18], [8.52, 5.63, 16.19], [4.09, 7.15, 16.21], [8.23, 7.16, 18.28], [2.91, 6.14, 18.29], [5.57, 6.64, 18.3], [3.8, 8.68, 18.29], [7.34, 4.6, 18.32], [6.47, 9.2, 18.31], [10.88, 7.66, 18.31], [5.0, 9.7, 20.45], [5.87, 5.11, 20.45], [1.46, 6.65, 20.44], [9.42, 8.18, 20.46], [6.77, 7.66, 20.46], [8.54, 5.62, 20.46], [4.11, 7.15, 20.48], [8.25, 7.15, 22.54], [2.95, 6.13, 22.59], [5.59, 6.65, 22.59], [3.82, 8.68, 22.59], [6.5, 9.2, 22.59], [7.36, 4.62, 22.59], [10.9, 7.65, 22.59], [-4.7, 11.23, 3.26], [-1.16, 8.19, 3.25], [-0.31, 12.78, 3.26], [3.24, 9.7, 3.26], [0.6, 10.23, 3.26], [2.38, 12.26, 3.26], [-2.06, 10.73, 3.3], [2.08, 10.73, 5.37], [-2.34, 9.2, 5.39], [-0.57, 11.24, 5.38], [-3.22, 11.75, 5.38], [0.32, 8.69, 5.41], [1.2, 13.28, 5.4], [4.74, 10.23, 5.39], [-0.27, 12.78, 7.53], [-1.15, 8.17, 7.55], [-4.69, 11.24, 7.53], [2.39, 12.26, 7.54], [0.62, 10.22, 7.55], [3.27, 9.71, 7.54], [-2.04, 10.73, 7.56], [2.1, 10.73, 9.63], [-3.2, 11.76, 9.66], [-0.56, 11.23, 9.66], [-2.33, 9.2, 9.68], [4.74, 10.23, 9.66], [1.21, 13.27, 9.67], [0.35, 8.68, 9.68], [-0.3, 12.76, 11.73], [-1.12, 8.28, 11.79], [-4.64, 11.22, 11.73], [0.62, 10.21, 11.77], [2.42, 12.28, 11.76], [3.29, 9.72, 11.76], [-2.02, 10.71, 11.83], [2.02, 10.7, 14.02], [-2.42, 12.29, 14.08], [-3.28, 9.71, 14.08], [-0.62, 10.21, 14.07], [4.64, 11.22, 14.11], [0.3, 12.76, 14.12], [1.12, 8.26, 14.07], [-0.35, 8.68, 16.16], [-1.21, 13.27, 16.18], [-4.74, 10.23, 16.18], [3.2, 11.76, 16.18], [0.56, 11.23, 16.18], [2.33, 9.2, 16.16], [-2.1, 10.73, 16.22], [2.04, 10.73, 18.28], [-3.27, 9.71, 18.3], [-0.62, 10.22, 18.29], [-2.39, 12.26, 18.3], [1.15, 8.17, 18.3], [0.27, 12.78, 18.32], [4.69, 11.24, 18.31], [-1.2, 13.28, 20.45], [-0.32, 8.68, 20.43], [-4.74, 10.23, 20.45], [3.22, 11.75, 20.46], [0.57, 11.24, 20.46], [2.34, 9.2, 20.46], [-2.08, 10.73, 20.48], [2.06, 10.73, 22.54], [-3.24, 9.7, 22.59], [-0.6, 10.23, 22.58], [-2.38, 12.26, 22.59], [0.3, 12.77, 22.59], [1.16, 8.19, 22.59], [4.7, 11.23, 22.59], [-0.26, 5.6, 12.24]], "top_of_the_easiest_route_A": [[2.06, 3.58, 1.09], [-0.6, 4.1, 1.16], [-2.34, 2.05, 1.16], [-3.25, 4.58, 1.16], [0.36, 1.55, 1.19], [1.16, 6.06, 1.19], [4.67, 3.12, 1.19], [-4.67, 3.12, 24.66], [-0.36, 1.55, 24.66], [-1.16, 6.06, 24.66], [2.34, 2.05, 24.69], [3.25, 4.58, 24.69], [0.6, 4.1, 24.69], [-2.06, 3.58, 24.75], [8.26, 7.15, 1.09], [5.6, 7.68, 1.16], [3.85, 5.62, 1.16], [2.94, 8.16, 1.16], [6.56, 5.12, 1.19], [7.35, 9.64, 1.19], [10.87, 6.7, 1.19], [1.52, 6.7, 24.66], [5.83, 5.12, 24.66], [5.04, 9.64, 24.66], [8.54, 5.62, 24.69], [9.45, 8.16, 24.69], [6.8, 7.68, 24.69], [4.13, 7.15, 24.75], [2.06, 10.73, 1.09], [-0.6, 11.26, 1.16], [-2.34, 9.2, 1.16], [-3.25, 11.74, 1.16], [0.36, 8.7, 1.19], [1.16, 13.22, 1.19], [4.67, 10.27, 1.19], [-4.67, 10.27, 24.66], [-0.36, 8.7, 24.66], [-1.16, 13.22, 24.66], [2.34, 9.2, 24.69], [3.25, 11.74, 24.69], [0.6, 11.26, 24.69], [-2.06, 10.73, 24.75], [-4.7, 4.07, 3.26], [-1.16, 1.04, 3.25], [-0.31, 5.62, 3.26], [3.24, 2.54, 3.26], [0.6, 3.07, 3.27], [2.38, 5.1, 3.26], [-2.06, 3.57, 3.3], [2.08, 3.57, 5.38], [-2.35, 2.04, 5.39], [-0.57, 4.08, 5.38], [-3.23, 4.59, 5.39], [0.32, 1.52, 5.39], [1.19, 6.11, 5.4], [4.74, 3.06, 5.4], [-0.28, 5.61, 7.53], [-1.15, 1.01, 7.52], [-4.7, 4.07, 7.54], [2.39, 5.09, 7.54], [0.62, 3.05, 7.56], [3.28, 2.54, 7.55], [-2.05, 3.57, 7.55], [2.1, 3.54, 9.63], [-3.21, 4.59, 9.67], [-0.56, 4.06, 9.64], [-2.32, 2.04, 9.66], [4.77, 3.05, 9.74], [1.2, 6.08, 9.68], [0.35, 1.52, 9.64], [-0.34, 5.61, 11.74], [-1.11, 1.06, 11.75], [-4.61, 4.0, 11.75], [2.4, 5.11, 11.79], [3.34, 2.53, 11.83], [-2.08, 3.58, 11.82], [2.09, 3.63, 14.04], [-2.35, 5.15, 14.08], [-3.28, 2.6, 14.03], [-0.64, 3.09, 14.08], [0.34, 5.64, 14.11], [1.12, 1.12, 14.1], [-0.35, 1.56, 16.18], [-1.2, 6.15, 16.18], [-4.82, 3.09, 16.06], [3.25, 4.63, 16.17], [0.56, 4.1, 16.17], [2.32, 2.08, 16.2], [-2.08, 3.6, 16.2], [2.04, 3.6, 18.29], [-3.28, 2.58, 18.27], [-0.62, 3.08, 18.3], [-2.38, 5.12, 18.29], [1.14, 1.04, 18.32], [0.28, 5.64, 18.3], [4.69, 4.1, 18.3], [-1.19, 6.14, 20.45], [-0.32, 1.54, 20.45], [-4.74, 3.08, 20.42], [3.23, 4.61, 20.46], [0.57, 4.1, 20.46], [2.34, 2.06, 20.46], [-2.08, 3.59, 20.47], [2.06, 3.58, 22.55], [-3.25, 2.56, 22.58], [-0.6, 3.08, 22.59], [-2.38, 5.11, 22.58], [0.31, 5.62, 22.59], [1.16, 1.04, 22.59], [4.7, 4.08, 22.58], [1.49, 7.64, 3.26], [5.03, 4.61, 3.26], [5.89, 9.19, 3.26], [9.44, 6.12, 3.26], [6.79, 6.65, 3.26], [8.57, 8.68, 3.26], [4.14, 7.15, 3.3], [8.27, 7.14, 5.37], [3.85, 5.61, 5.39], [5.62, 7.65, 5.39], [2.97, 8.16, 5.39], [6.51, 5.1, 5.4], [7.39, 9.69, 5.39], [10.93, 6.64, 5.39], [5.92, 9.18, 7.53], [5.04, 4.58, 7.56], [1.5, 7.64, 7.54], [8.58, 8.67, 7.54], [6.81, 6.62, 7.55], [9.46, 6.12, 7.54], [4.15, 7.13, 7.57], [8.28, 7.14, 9.63], [2.99, 8.16, 9.67], [5.63, 7.63, 9.67], [3.86, 5.6, 9.69], [10.93, 6.64, 9.66], [7.4, 9.68, 9.66], [6.51, 5.08, 9.73], [5.89, 9.18, 11.72], [5.06, 4.73, 11.9], [1.55, 7.59, 11.73], [6.83, 6.62, 11.78], [8.59, 8.69, 11.76], [9.47, 6.14, 11.76], [4.13, 7.13, 11.85], [8.25, 7.2, 14.02], [3.8, 8.75, 14.09], [2.91, 6.21, 14.06], [5.58, 6.67, 14.06], [10.86, 7.69, 14.13], [6.5, 9.2, 14.12], [7.41, 4.81, 14.08], [5.84, 5.11, 16.15], [4.99, 9.72, 16.18], [1.47, 6.68, 16.19], [9.41, 8.21, 16.2], [6.77, 7.68, 16.19], [8.56, 5.66, 16.18], [4.11, 7.17, 16.2], [8.24, 7.17, 18.28], [2.93, 6.14, 18.3], [5.59, 6.66, 18.29], [3.81, 8.7, 18.3], [7.35, 4.61, 18.29], [6.47, 9.21, 18.32], [10.89, 7.68, 18.32], [5.0, 9.71, 20.45], [5.88, 5.12, 20.43], [1.47, 6.66, 20.46], [9.43, 8.19, 20.46], [6.77, 7.67, 20.46], [8.54, 5.63, 20.45], [4.12, 7.16, 20.46], [8.25, 7.16, 22.54], [2.95, 6.13, 22.59], [5.6, 6.65, 22.58], [3.82, 8.68, 22.58], [6.5, 9.2, 22.59], [7.36, 4.62, 22.59], [10.9, 7.65, 22.59], [-4.7, 11.22, 3.26], [-1.17, 8.19, 3.26], [-0.31, 12.77, 3.26], [3.24, 9.7, 3.26], [0.6, 10.23, 3.26], [2.38, 12.26, 3.26], [-2.06, 10.73, 3.3], [2.08, 10.72, 5.37], [-2.35, 9.19, 5.38], [-0.58, 11.23, 5.38], [-3.23, 11.75, 5.4], [0.32, 8.67, 5.39], [1.19, 13.27, 5.4], [4.73, 10.22, 5.39], [-0.28, 12.76, 7.54], [-1.16, 8.16, 7.53], [-4.69, 11.22, 7.54], [2.39, 12.25, 7.55], [0.61, 10.2, 7.54], [3.27, 9.69, 7.54], [-2.05, 10.72, 7.57], [2.09, 10.71, 9.62], [-3.2, 11.75, 9.7], [-0.55, 11.2, 9.65], [-2.33, 9.18, 9.67], [4.75, 10.22, 9.66], [1.21, 13.24, 9.68], [0.35, 8.67, 9.66], [-0.21, 12.66, 11.8], [-1.11, 8.18, 11.72], [-4.62, 11.13, 11.77], [0.64, 10.18, 11.78], [2.41, 12.25, 11.76], [3.31, 9.74, 11.75], [-2.04, 10.7, 11.84], [2.07, 10.72, 13.99], [-2.47, 12.24, 14.18], [-3.27, 9.78, 14.08], [-0.62, 10.22, 14.06], [4.64, 11.23, 14.11], [-0.63, 13.87, 13.81], [1.14, 8.25, 14.12], [-0.33, 8.72, 16.19], [-1.22, 13.31, 16.21], [-4.74, 10.26, 16.18], [3.18, 11.79, 16.16], [0.56, 11.28, 16.16], [2.34, 9.23, 16.18], [-2.08, 10.74, 16.24], [2.03, 10.76, 18.27], [-3.27, 9.72, 18.31], [-0.6, 10.24, 18.3], [-2.4, 12.27, 18.34], [1.16, 8.2, 18.32], [0.27, 12.79, 18.29], [4.68, 11.26, 18.3], [-1.19, 13.29, 20.45], [-0.32, 8.7, 20.45], [-4.73, 10.24, 20.46], [3.22, 11.77, 20.44], [0.58, 11.25, 20.46], [2.35, 9.21, 20.46], [-2.08, 10.74, 20.48], [2.06, 10.74, 22.54], [-3.24, 9.71, 22.59], [-0.6, 10.24, 22.59], [-2.38, 12.26, 22.59], [0.31, 12.78, 22.58], [1.16, 8.2, 22.59], [4.7, 11.23, 22.58], [0.69, 3.03, 11.83]]}, "run_times": ["search for forms and paths on the learned potential PET-MAD, 14 runs (95 to 252 atoms): 2 to 3,648 s each on 8 vCPUs (AMD EPYC, Intel Xeon).", "search for forms and paths on the learned potential PET-MAD, 2 runs (251 to 253 atoms): 4,041 to 12,096 s each on 16 vCPUs (AMD EPYC).", "force constants on the learned potential PET-MAD, from which DFT's optimiser starts, 11 runs (251 to 252 atoms): 84 to 519 s each on 8 vCPUs (AMD EPYC, Intel Xeon).", "r²SCAN relaxations of forms, paths and saddles in the DFT code, 14 runs (251 to 252 atoms): 17 to 94 s each on one H100.", "r²SCAN single point, with a search for lower electronic states, in the DFT code, 10 runs (251 to 252 atoms): 86 to 127 s each on one H100.", "PBEsol stresses of the perfect crystal, for its lattice, in the DFT code (2 atoms): 13 s on 16 vCPUs (AMD EPYC).", "PBEsol single point, with a search for lower electronic states, in the DFT code, 4 runs (251 to 252 atoms): 44 to 61 s each on one H100.", "RPBE stresses of the perfect crystal, for its lattice, in the DFT code (2 atoms): 13 s on 16 vCPUs (AMD EPYC).", "RPBE single point, with a search for lower electronic states, in the DFT code, 4 runs (251 to 252 atoms): 44 to 49 s each on one H100.", "r²SCAN single point, with a search for lower electronic states, in the DFT code (252 atoms): 91 s on one H200.", "PBEsol single point, with a search for lower electronic states, in the DFT code (252 atoms): 43 s on one H200.", "RPBE single point, with a search for lower electronic states, in the DFT code (252 atoms): 50 s on one H200.", "r²SCAN relaxations of forms, paths and saddles in the DFT code, 10 runs (95 to 96 atoms): 195 to 823 s each on 8 vCPUs (AMD EPYC 9755, Intel Xeon).", "r²SCAN single point, with a search for lower electronic states, in the DFT code, 6 runs (95 to 96 atoms): 676 to 1,959 s each on 8 vCPUs (AMD EPYC, AMD EPYC 9755).", "PBEsol single point, with a search for lower electronic states, in the DFT code, 4 runs (95 to 96 atoms): 238 to 548 s each on 8 vCPUs (AMD EPYC, AMD EPYC 9755, Intel Xeon).", "RPBE single point, with a search for lower electronic states, in the DFT code, 4 runs (95 to 96 atoms): 251 to 640 s each on 8 vCPUs (AMD EPYC, AMD EPYC 9755, Intel Xeon)."]}